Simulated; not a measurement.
{"formula": "Sr2Au4AlSn3", "space_group": "P-4m2", "property": "Mössbauer parameters", "of": {"nucleus": "197Au"}, "method": {"name": "r²SCAN", "program": "dft", "known_error": "Those of linear gold(I) were 11 to 38% too small, and those of square-planar gold(III) up to 1.9 mm/s off, most of all where the measured one is near zero."}, "notes": ["Spin–orbit coupling is left out, which can move the gradients at and beside Au and Sn. In our tests it moved some heavy elements' by next to nothing, and Bi's in Bi₂Se₃ by over half.", "The line was fitted to shifts from −1.47 to +2.45 mm/s, so one outside that range may be further off."], "caution": "Some of these results are doubtful; see the notes after them.", "values": {"sites": {"Au1": {"isomer_shift_mm_per_s": null, "quadrupole_splitting_mm_per_s": -0.76, "Vzz_1e21_V_per_m2": -7.12, "asymmetry": 0, "Vzz_axis": "along c"}, "Au2": {"isomer_shift_mm_per_s": null, "quadrupole_splitting_mm_per_s": -0.73, "Vzz_1e21_V_per_m2": -6.92, "asymmetry": 0, "Vzz_axis": "along c"}, "Au3": {"isomer_shift_mm_per_s": null, "quadrupole_splitting_mm_per_s": 0.3, "Vzz_1e21_V_per_m2": 2.81, "asymmetry": 0.07, "Vzz_axis": "at right angles to c"}}}, "structure": {"cell": {"a": 4.605, "c": 11.305}, "sites": [["Sr", "2g", 0, 0.5, 0.2454], ["Au", "1a", 0, 0, 0], ["Au", "1b", 0.5, 0.5, 0], ["Au", "2g", 0, 0.5, 0.6254], ["Al", "1c", 0.5, 0.5, 0.5], ["Sn", "1d", 0, 0, 0.5], ["Sn", "2g", 0, 0.5, 0.8651]], "relaxed_in": "r²SCAN", "starting_structure": "a calculated one from the Alexandria database"}, "ground_state": {"method": "r²SCAN", "program": "dft", "energy_above_hull_meV_per_atom": 23, "magnetic_order": "none"}, "notes_on_the_results": {"notes": ["The parameters are for atoms at rest. Velocities are for the γ ray of 77.3 keV. The splitting has the sign of eQVzz, for the ground level's tabulated quadrupole moment Q of +547 mb (Stone, IAEA, INDC(NDS)-0833, 2021). A site's number counts its element's sites in the structure's order.", "At Au1 the isomer shift comes out as +2.43 mm/s.", "At Au2 the isomer shift comes out as +2.41 mm/s.", "At Au2, a coarser mesh of k-points changes the quadrupole splitting by 0.04 mm/s.", "At Au3 the isomer shift comes out as +4.13 mm/s.", "At Au3, a coarser mesh of k-points changes the quadrupole splitting by 0.03 mm/s.", "By Löwdin's projections in the DFT code, Au1's d orbitals hold 9.66 electrons, and dxy + dx²−y² − (dxz + dyz)/2 − dz² is +0.03, with z along the axis of Vzz; Au2's d orbitals hold 9.66 electrons, and dxy + dx²−y² − (dxz + dyz)/2 − dz² is +0.02, with z along the axis of Vzz; Au3's d orbitals hold 9.59 electrons, and dxy + dx²−y² − (dxz + dyz)/2 − dz² is +0.01, with z along the axis of Vzz. These counts move charge from anions to cations, so they compare only between sites with like neighbours, and to about 0.03 electron. A positive imbalance makes Vzz more positive, but uneven p orbitals, which aren't counted, often outweigh it.", "The isomer shift is against a source in Pt, from the density at the nucleus by a straight line that is fitted to the measured shifts of 12 sites. It misses those by nearly a fifth of their range, so the shift isn't given as a value."]}, "run_times": {"this_property": ["r²SCAN single point with electric field gradients (10 atoms, 1,620 k-points): 3.1 min on 4 vCPUs (Intel Xeon).", "r²SCAN single point with electric field gradients on a coarser k-mesh as a check (10 atoms, 768 k-points): 57 s on 4 vCPUs (Intel Xeon).", "r²SCAN single point (10 atoms, 384 k-points): 41 s on 4 vCPUs (AMD EPYC).", "Together these used 19 vCPU-minutes."]}}